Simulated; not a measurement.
{"formula": "HfCuGe", "space_group": "I4/mmm", "property": "relaxed structure and formation energy", "method": {"name": "r²SCAN", "program": "dft", "known_error": "On alloys and other crystals with few anions or none in our tests, it missed measured formation enthalpies by 0.05 eV per atom and volumes by 1.5% on average."}, "notes": ["A learned potential took the relaxation's first steps, and DFT finished it. No distortion of lower symmetry was looked for, except any that an order of spins or orbitals brings, so the crystal may be unstable against one.", "The values with spin–orbit coupling rest on a further run, with no atom moved. All the others leave it out.", "The hull is built from a list of measured and predicted phases of these elements, in the same method. Most of those were relaxed by a learned potential and then loosely by DFT, which in a few left the potential's cell as it was.", "In our tests the cohesive energies of 22 transition metals missed by 0.4 eV per atom on average, and a compound carries its elements' errors in proportion.", "The states at the Fermi level are averaged over about 0.1 eV.", "The formation energy is relative to hcp Hf, fcc Cu and diamond Ge."], "values": {"formation_energy_eV_per_atom": -0.549, "energy_above_hull_meV_per_atom": 0, "cohesive_energy_eV_per_atom": 5.26, "band_gap_eV": 0.0, "states_at_fermi_level_per_eV_per_atom": 0.24, "unenhanced_sommerfeld_coefficient_mJ_per_K2_per_mol_of_atoms": 0.57, "density_g_per_cm3": 10.96, "volume_Å3_per_atom": 15.9, "magnetic_order": "none", "formation_energy_with_spin_orbit_eV_per_atom": -0.548, "band_gap_with_spin_orbit_eV": 0.0, "states_at_fermi_level_with_spin_orbit_per_eV_per_atom": 0.24, "dimensions_of_bonding": 3, "is_polar": false, "nearest_neighbours_Å": {"Cu–Ge": 2.54, "Hf–Ge": 2.72}, "neighbours": {"Hf": "5 Ge (4 at 2.72 and 1 at 2.74 Å), 4 Cu at 2.95 Å and 4 Hf at 3.44 Å", "Cu": "4 Ge at 2.54 Å, 4 Cu at 2.66 Å and 4 Hf at 2.95 Å [cuboctahedron]", "Ge": "4 Cu at 2.54 Å and 5 Hf (4 at 2.72 and 1 at 2.74 Å)"}, "shortest_distances_of_other_pairs_Å": {"Ge–Ge": 3.42}, "lowest_mixture_of_other_formulas": [{"formula": "Hf3Cu2Ge3", "space_group": "Cmcm", "share_of_atoms": 0.889, "formation_energy_eV_per_atom": -0.557, "structure_is_from": "Alexandria"}, {"formula": "Cu", "share_of_atoms": 0.111}], "energy_above_that_mixture_meV_per_atom": -54}, "structure": {"cell": {"a": 3.766, "c": 13.451}, "sites": [["Hf", "4e", 0, 0, 0.1692], ["Cu", "4c", 0, 0.5, 0], ["Ge", "4e", 0, 0, 0.3729]], "relaxed_in": "r²SCAN", "before_relaxation": {"source": "a calculated one from the Materials Project", "space_group": "I4/mmm", "cell": {"a": 3.757, "c": 13.431}, "sites": [["Hf", "4e", 0, 0, 0.1698], ["Cu", "4c", 0, 0.5, 0], ["Ge", "4e", 0, 0, 0.373]]}}, "notes_on_the_results": {"notes": ["Another structure of this formula, one from the Materials Project in space group Pnma, lies 16 meV per atom above the crystal.", "The relaxed crystal is itself among the listed phases, one from the Materials Project, and the Materials Project or the COD lists a sample in its space group.", "No lower state came from starting with parallel spins."]}, "run_times": {"relaxation_and_ground_state": ["r²SCAN single point, 5 runs (6 atoms): from 3 s (400 k-points, light settings) to 21 s (400 k-points, spin-polarised, light settings) on 4 vCPUs (AMD EPYC), summing to 56 s.", "r²SCAN relaxation (6 atoms, 400 k-points, 5 steps): 18 s on 4 vCPUs (AMD EPYC).", "r²SCAN single point with band energies (6 atoms, 512 k-points, bands at 223 k-points): 14 s on 4 vCPUs (AMD EPYC).", "r²SCAN single point with density of states (6 atoms, 243 k-points, 1,944-point k-mesh for the density of states): 14 s on 4 vCPUs (AMD EPYC).", "r²SCAN+SOC single point with density of states (6 atoms, 243 k-points, 1,944-point k-mesh for the density of states): 35 s on 16 vCPUs (AMD EPYC).", "Together these used 16 vCPU-minutes."]}}